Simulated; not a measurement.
{"formula": "Rb3CdBr5", "space_group": "I4/mcm", "property": "Bader charges", "method": {"name": "r²SCAN+rVV10, with Bader's analysis of the density", "program": "our DFT code", "known_error": "In our tests on over 100 crystals, our DFT code's and VASP's mean charges of an element differed by 0.01 e in the median, and by about 0.3 e at most, in perchlorates, where our DFT code's match a calculation with all the electrons."}, "notes": ["Sites are numbered by element in the order of the structure's list, and are given only where an element's atoms differ by 0.05 e or more.", "A Bader charge is not an oxidation state: in a salt it's usually smaller, and in an alloy it also counts how the atoms share the space.", "Our own script averages the atoms' charges, and gives any maximum of the density on a bond between two like atoms of a non-metal or metalloid to those atoms.", "The remaining notes are on the crystal's structure and ground state.", "The gap of a halide in r²SCAN+rVV10 is typically 25 to 35% too narrow, by our tests."], "structure": {"cell": {"a": 8.978, "c": 15.648}, "sites": [["Rb", "4a", 0, 0, 0.25], ["Rb", "8h", 0.1513, 0.6513, 0], ["Cd", "4b", 0, 0.5, 0.25], ["Br", "4c", 0, 0, 0], ["Br", "16l", 0.1594, 0.6594, 0.3528]], "relaxed_in": "r²SCAN+rVV10", "starting_structure": "a calculated one from the Alexandria database"}, "values": {"mean_charges_e": {"Rb": 0.85, "Cd": 1.0, "Br": -0.71}, "charges_of_unlike_sites_e": {"Br1": -0.83, "Br2": -0.68}, "mean_basin_volumes_Å3": {"Rb": 28.5, "Cd": 20.5, "Br": 41.9}}, "ground_state": {"method": "r²SCAN+rVV10", "program": "our DFT code", "energy_above_hull_meV_per_atom": 28, "magnetic_order": "none"}, "run_times": {"this_property": ["Our DFT code, r²SCAN+rVV10 single point with Bader charges (18 atoms, 75 k-points): 69 s on 4 vCPUs (Intel Xeon)."]}}